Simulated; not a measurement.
{"formula": "SnGeTe2", "space_group": "Pm", "property": "vacancy", "of": {"defect": "Sn vacancy", "charge": 0}, "method": {"name": "r²SCAN+rVV10 supercell, relaxed in a fixed cell", "program": "dft", "known_error": "In 25 pure metals the vacancy's energy was 0.3 eV from the measured one on average and up to 1.1 eV off, and five vacancies other than O's in compounds with a gap were 0.2 to 1.1 eV too low; no alloy or metallic compound was checked, and of magnetic compounds only two oxides, whose O vacancies were 0.3 and 0.9 eV too high."}, "notes": ["Only the neutral defect was calculated, though in a crystal with a gap a charged one may cost less.", "The values leave out spin–orbit coupling.", "The remaining notes are on the crystal's structure and ground state.", "With spin–orbit coupling a gap in r²SCAN+rVV10 is usually too narrow, so it needn't be nearer the real one than the gap without."], "caution": "The crystal's structure or ground state is in some doubt; see the notes after the results.", "values": {"formation_energy_with_its_atom_put_in_its_element_eV": null, "element_as": null, "change_of_net_moment_muB": null}, "structure": {"cell": {"a": 4.478, "b": 4.32, "c": 6.234, "beta": 92.43}, "sites": [["Sn", "1a", 0, 0, 0], ["Ge", "1b", 0.4589, 0.5, 0.5198], ["Te", "1a", 0.0429, 0, 0.4858], ["Te", "1b", 0.5253, 0.5, 0.9706]], "relaxed_in": "r²SCAN+rVV10", "starting_structure": "an ordered model of a disordered alloy, made by putting other elements into a structure from the Materials Project or the Crystallography Open Database and relaxing it with the learned potential PET-OMat"}, "ground_state": {"method": "r²SCAN+rVV10", "program": "dft", "energy_above_hull_meV_per_atom": 34, "magnetic_order": "none"}, "notes_on_the_results": {"notes": ["Its energy isn't settled. The electrons or holes that it frees crowd the bands of so small a supercell, which can make its energy far too high. In a supercell of 64 atoms that repeats every 12.5 Å, the calculation gave −0.16 eV for the vacancy, against grey Sn (space group Fd-3m). That is after 0.76 eV was taken off, by an estimate, for electrons or holes that crowd the bands. A lone vacancy's energy in this crystal may be very different, so nothing here counts as a value. A learned potential (PET-OMat) gave DFT its first guess. Four further starting structures for DFT had a new bond between two of the vacancy's anions. Those gave no clearly lower form.", "The remaining notes are on the crystal's structure and ground state.", "In r²SCAN+rVV10, a gap as narrow as this crystal's is often half the real one, or less."]}, "run_times": {"this_property": ["The learned potential PET-OMat, relaxations of a supercell with a vacancy (63 atoms, 1 defect position): 30 s on 16 vCPUs (Intel Xeon).", "r²SCAN+rVV10 relaxation in a fixed cell, 6 runs (9 k-points): from 74 s (63 atoms, 5 steps) to 2.1 min (63 atoms, 7 steps) on 16 vCPUs (AMD EPYC), summing to 9.8 min.", "r²SCAN+rVV10 single point, 12 runs (63 atoms): from 49 s (9 k-points) to 1.9 min (9 k-points, spin-polarised) on 16 vCPUs (AMD EPYC), summing to 18 min.", "r²SCAN+rVV10 single point, 2 runs (4 atoms): 9 s (144 k-points) and 16 s (384 k-points) on 4 vCPUs (AMD EPYC).", "Together these used 7.6 vCPU-hours.", "Its runs, timed or not, include those on the perfect crystal, but not any shared ones behind its element's energy."]}}